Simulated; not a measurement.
{"formula": "MoCl4", "space_group": "P-31m", "property": "electric field gradients and quadrupole couplings", "method": {"name": "r²SCAN+U+rVV10 (U = 2.7 eV on Mo)", "program": "dft", "known_error": "In our tests on 74 crystals, none a known magnet or with a U, 83 quadrupole couplings lay typically 10% from the measured ones, but small ones can be far off, and in four salts with nearly degenerate d orbitals Fe's Mössbauer splittings were mostly 1.6 to 3 times too large."}, "notes": ["The gradients are for atoms at rest. Vzz is the tensor's principal value of largest size. A coupling is the size of eQVzz/h, for the isotope's tabulated quadrupole moment Q (Stone, IAEA, INDC(NDS)-0833, 2021). A site's number counts its element's sites in the structure's order.", "The gradients are those of the magnetic state, whose order, uneven filling of the orbitals or slight distortion can give a site a gradient or an asymmetry that the structure's symmetry forbids. Where it makes a site's atoms differ, the largest is given. An NQR line leaves out the hyperfine field of that order, which would split it.", "The remaining notes are on the crystal's structure and ground state.", "r²SCAN+U+rVV10 can choose the wrong magnetic order, or give one to a crystal that really has none."], "caution": "Some of these results are doubtful; see the notes after them.", "values": {"sites": {"Mo": {"Vzz_1e21_V_per_m2": -8.75, "asymmetry": 0.41, "isotope": "95Mo", "quadrupole_coupling_size_MHz": 4.66, "highest_NQR_line_MHz": 1.35}, "Cl1": {"Vzz_1e21_V_per_m2": -11.2, "asymmetry": 0.41, "Vzz_axis": "at 87° to its shortest bond (to Mo)", "isotope": "35Cl", "quadrupole_coupling_size_MHz": 22.1, "highest_NQR_line_MHz": 11.4}, "Cl2": {"Vzz_1e21_V_per_m2": -13.4, "asymmetry": 0.47, "Vzz_axis": "at 89° to its shortest bond (to Mo)", "isotope": "35Cl", "quadrupole_coupling_size_MHz": 26.5, "highest_NQR_line_MHz": 13.7}, "Cl3": {"Vzz_1e21_V_per_m2": -12.2, "asymmetry": 0.92, "Vzz_axis": "at 90° to its shortest bond (to Mo)", "isotope": "35Cl", "quadrupole_coupling_size_MHz": 24.0, "highest_NQR_line_MHz": 13.6}}}, "structure": {"cell": {"a": 12.193, "c": 5.861}, "sites": [["Mo", "6i", 0.1751, 0.8249, 0], ["Cl", "6k", 0.1709, 0, 0.2176], ["Cl", "6k", 0.3342, 0, 0.7641], ["Cl", "12l", 0.1672, 0.4888, 0.2469]], "relaxed_in": "r²SCAN+U+rVV10 (U = 2.7 eV on Mo)", "starting_structure": "a calculated one from the Materials Project"}, "ground_state": {"method": "r²SCAN+U+rVV10", "program": "dft", "energy_above_hull_meV_per_atom": 5, "magnetic_order": "antiferromagnetic"}, "notes_on_the_results": {"notes": ["By Löwdin's projections, Cl1's p orbital along the axis of Vzz holds 1.89 electrons, and the two across it 1.74 each on average; Cl2's p orbital along the axis of Vzz holds 1.93 electrons, and the two across it 1.71 each on average; Cl3's p orbital along the axis of Vzz holds 1.90 electrons, and the two across it 1.69 each on average. These counts move charge from anions to cations, so they compare only between sites with like neighbours, and to about 0.03 electron. In our tests such counts followed large changes of a gradient, but not always those of about 10%.", "Where the asymmetry is near 1, Vzz's sign and axis say little.", "The remaining notes are on the crystal's structure and ground state.", "The electrons with a U may settle in several states, and this is the lowest that a search found in this cell.", "A U works against bonds between atoms of Mo or W, and favours moments in their place. In this crystal, atoms of Mo or W have moments, and their polyhedra share edges or faces. Not all such neighbours really bond. But if these do, their moments, their couplings and the gap may be false, and a form with shorter bonds may be more stable.", "The gap in r²SCAN+U+rVV10 may be too narrow, but a U on Mo or W can also open a gap in a crystal that is really a metal."]}, "run_times": {"this_property": ["r²SCAN+U+rVV10 single point with electric field gradients (60 atoms, 30 k-points, spin-polarised): 3.1 min on 16 vCPUs (AMD EPYC).", "r²SCAN+U+rVV10 single point (60 atoms, 30 k-points, spin-polarised): 5.1 min on 16 vCPUs (AMD EPYC).", "Together these used 2.2 vCPU-hours."]}}